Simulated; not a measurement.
{"formula": "BaPd2SnS4", "space_group": "C2", "property": "electric field gradients and quadrupole couplings", "method": {"name": "r²SCAN", "program": "dft", "known_error": "In our tests on 74 crystals, 83 quadrupole couplings of various elements lay typically 10% from the measured ones, and within 25% four times in five, though small ones can be far off."}, "notes": ["The gradients are for atoms at rest. Vzz is the tensor's principal value of largest size. A coupling is the size of eQVzz/h, for the isotope's tabulated quadrupole moment Q (Stone, IAEA, INDC(NDS)-0833, 2021). A site's number counts its element's sites in the structure's order.", "Spin–orbit coupling is left out, which can move the gradients at and beside Sn. In our tests it moved some heavy elements' by next to nothing, and Bi's in Bi₂Se₃ by over half."], "caution": "Some of these results are doubtful; see the notes after them.", "structure": {"cell": {"a": 11.508, "b": 5.301, "c": 8.024, "beta": 131.22}, "sites": [["Ba", "2a", 0, 0, 0], ["Pd", "4c", 0.1499, 0.8403, 0.5613], ["Sn", "2b", 0, 0.4112, 0.5], ["S", "4c", 0.1198, 0.5213, 0.3249], ["S", "4c", 0.1815, 0.1311, 0.8094]], "relaxed_in": "r²SCAN", "starting_structure": "a calculated one from the Alexandria database"}, "values": {"sites": {"Ba": {"Vzz_1e21_V_per_m2": 5.55, "asymmetry": 0.2, "isotope": "137Ba", "quadrupole_coupling_size_MHz": 31.6, "highest_NQR_line_MHz": 15.9}, "Pd": {"Vzz_1e21_V_per_m2": null}, "Sn": {"Vzz_1e21_V_per_m2": 10.9, "asymmetry": 0.87}, "S1": {"Vzz_1e21_V_per_m2": 11.7, "asymmetry": 0.48, "Vzz_axis": "at 33° to its shortest bond (to Pd)", "isotope": "33S", "quadrupole_coupling_size_MHz": 19.6, "highest_NQR_line_MHz": 10.1}, "S2": {"Vzz_1e21_V_per_m2": -13.0, "asymmetry": 0.33, "Vzz_axis": "at 90° to its shortest bond (to Pd)", "isotope": "33S", "quadrupole_coupling_size_MHz": 21.7, "highest_NQR_line_MHz": 11.1}}}, "ground_state": {"method": "r²SCAN", "program": "dft", "energy_above_hull_meV_per_atom": 105, "magnetic_order": "none"}, "notes_on_the_results": {"notes": ["In 10²¹ V/m², Vzz comes out as +3.28 (asymmetry 0.84) at Pd. That isn't given as a value, since it's what is left of large parts that cancel, on which our codes have disagreed.", "By Löwdin's projections, S1's p orbital along the axis of Vzz holds 1.36 electrons, and the two across it 1.62 each on average; S2's p orbital along the axis of Vzz holds 1.74 electrons, and the two across it 1.43 each on average. These counts move charge from anions to cations, so they compare only between sites with like neighbours, and to about 0.03 electron. In our tests such counts followed large changes of a gradient, but not always those of about 10%.", "Where the asymmetry is near 1, Vzz's sign and axis say little.", "The remaining notes are on the crystal's structure and ground state.", "At its size, the gap in r²SCAN is typically 20 to 40% too narrow, by our tests, and can be under half the real one."]}, "run_times": {"this_property": ["r²SCAN single point with electric field gradients (8 atoms, 245 k-points): 21 s on 4 vCPUs (AMD EPYC).", "r²SCAN single point (8 atoms, 245 k-points): 29 s on 4 vCPUs (AMD EPYC).", "Together these used 3.3 vCPU-minutes."]}}